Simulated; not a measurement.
{"formula": "Cu3Al", "space_group": "P6_3/mmc", "property": "relaxed structure and formation energy", "method": {"name": "r²SCAN", "program": "dft", "known_error": "On alloys and other crystals with few anions or none in our tests, it missed measured formation enthalpies by 0.05 eV per atom and volumes by 1.5% on average. Its competing phases and elements may have used one too. Put on one zero, their energies agreed within 0.13 meV per atom in nine of ten, but about one magnetic run in fifty ended in another state."}, "notes": ["A learned potential took the relaxation's first steps, and DFT finished it. No distortion of lower symmetry was looked for, except any that an order of spins or orbitals brings, so the crystal may be unstable against one.", "The hull is built from a list of measured and predicted phases of these elements, in the same method. Most of those were relaxed by a learned potential and then loosely by DFT, which in a few left the potential's cell as it was.", "In our tests the cohesive energies of 22 transition metals missed by 0.4 eV per atom on average, and a compound carries its elements' errors in proportion.", "The states at the Fermi level are averaged over about 0.1 eV.", "The formation energy is relative to fcc Cu and fcc Al.", "The relaxed crystal is itself among the listed phases, one from the Materials Project."], "structure": {"cell": {"a": 5.158, "c": 4.187}, "sites": [["Cu", "6h", 0.8344, 0.6688, 0.25], ["Al", "2c", "1/3", "2/3", 0.25]], "relaxed_in": "r²SCAN", "before_relaxation": {"source": "a calculated one from the Materials Project", "space_group": "P6_3/mmc", "cell": {"a": 5.138, "c": 4.206}, "sites": [["Cu", "6h", 0.8345, 0.669, 0.25], ["Al", "2c", "1/3", "2/3", 0.25]]}}, "values": {"formation_energy_eV_per_atom": -0.199, "energy_above_hull_meV_per_atom": 0, "cohesive_energy_eV_per_atom": 4.02, "band_gap_eV": 0.0, "states_at_fermi_level_per_eV_per_atom": 0.3, "unenhanced_sommerfeld_coefficient_mJ_per_K2_per_mol_of_atoms": 0.71, "density_g_per_cm3": 7.49, "volume_Å3_per_atom": 12.06, "magnetic_order": "none", "dimensions_of_bonding": 3, "is_polar": false, "nearest_neighbours_Å": {"Cu–Cu": 2.56, "Cu–Al": 2.57}, "neighbours": {"Cu": "8 Cu (6 at 2.56 and 2 at 2.60 Å) and 4 Al (2 at 2.57 and 2 at 2.58 Å) [anticuboctahedron]", "Al": "12 Cu (6 at 2.57 and 6 at 2.58 Å) [anticuboctahedron]"}, "shortest_distances_of_other_pairs_Å": {"Al–Al": 3.64}, "lowest_mixture_of_other_formulas": [{"formula": "Cu10Al3", "space_group": "P6_3/m", "share_of_atoms": 0.75, "formation_energy_eV_per_atom": -0.188, "structure_is_by_analogy": true}, {"formula": "Cu9Al4", "space_group": "P-43m", "share_of_atoms": 0.25, "formation_energy_eV_per_atom": -0.23, "structure_is_from": "the Materials Project"}], "energy_above_that_mixture_meV_per_atom": -1}, "measured": ["Measured on Cu3Al (phase not stated): formation enthalpy -16.8 kcal/mol (298 K)."], "notes_on_the_results": {"notes": ["Another structure of this formula, one from the Materials Project in space group Pmmn, is level with the crystal, and has nearly the same volume.", "No lower state came from starting with parallel spins."]}, "run_times": {"relaxation_and_ground_state": ["The learned potential PET-MAD, first guess at the structure, which DFT may not use (8 atoms): 10 s on 4 vCPUs (Intel Xeon).", "r²SCAN single point, 5 runs (8 atoms): from 5 s (150 k-points, spin-polarised) to 11 s (1,200 k-points) on 4 vCPUs (AMD EPYC), summing to 39 s.", "r²SCAN relaxation (8 atoms, 441 k-points, 4 steps): 10 s on 4 vCPUs (AMD EPYC).", "r²SCAN relaxation (8 atoms, 1,200 k-points, 4 steps): 9 s on 16 vCPUs (AMD EPYC).", "r²SCAN single point with band energies (8 atoms, 640 k-points, bands at 209 k-points): 12 s on 4 vCPUs (AMD EPYC).", "Together these used 7.1 vCPU-minutes."]}}